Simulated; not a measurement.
{"step": "SiH2OH* → SiHOH* + H*", "face": "W(110)", "about": "Part of a network of reactions for the thermal atomic layer deposition of W on itself. The slab was cut from the crystal at rev-vdW-DF2's lattice (a = 3.172 Å), and is 6.7 Å thick, with its lowest 50% of atoms held. In rev-vdW-DF2's tests of this slab with Cl, CO and an adatom, a finer k-mesh than the energies' moved an energy of adsorption by up to 0.04 eV (2.1%), a wider cell (where the site was the same) by 0.010 eV (0.5%), and more held layers by 0.02 eV (0.8%), where the percentages are of those energies' mean size.", "method": "Plane-wave PAW DFT in our DFT code. rev-vdW-DF2 made the structures and vibrations, from starts that learned potentials proposed, and r²SCAN+rVV10, optB88-vdW and RPBE are single points on those structures. optB88-vdW is close kin to rev-vdW-DF2, so their agreement shows little, and RPBE has no dispersion, so it binds large fragments too weakly. A star marks what is adsorbed. Each fragment is alone in its cell on a clean face, where a film that grows is crowded and rough. Energies are electronic, with no zero-point energy unless they say so. The slab is W64, with its lowest 32 atoms held, in a cell of 1.14 nm² by 25 Å, with a dipole correction. Its k-mesh is 3×3 for structures and 3×3 for energies, which are extrapolated from a Gaussian smearing of 0.2 eV. Each energy had a search for lower electronic states. rev-vdW-DF2's also tested for a magnet, and the other methods have spin only where it found one. Wavenumbers are with the slab held still, so by the reduced mass the stretch of a bond to one of its atoms is too low, by up to about half where that atom is much the lighter. Reactants and products are each at their lowest found, and apart, from runs that aren't among those timed here. Atoms count as bonded within 1.22 times the sum of their covalent radii plus 0.1 Å, and hollows of different stacking aren't told apart.", "search": "The learned potential PET-MAD began 18 scans and 40 guesses with the bonds half made, and refined the lowest, which it also tried at 24 other places. Another learned potential climbed from 32 copies of the lowest tops. DFT tried 3 of the lowest paths, and a lower one may exist. Moves between sites and conformers are taken to be faster than the step. One calculator jumped between all these structures, which is the likely cause of any warning on its trajectory's energy.", "known_errors": ["Against 15 barriers of small molecules on Ru, Rh, Ir and NiAl, derived from measurements (three are those of functionals that match molecular beams, one of them RPBE), the mean absolute error was 0.41 eV (46% of the mean size) in rev-vdW-DF2, 0.50 (55%) in r²SCAN+rVV10, 0.35 (39%) in optB88-vdW and 0.16 (18%) in RPBE. On average rev-vdW-DF2 put the 7 from the gas 0.56 eV (77%) too low, the 5 splittings on the surface 0.29 eV (31%) too low and the 3 recombinations 0.28 eV (22%) too high. In rev-vdW-DF2, 29 differences between them of over 0.2 eV (0.87 on average) were 58% off, and 86% had the right sign. So rev-vdW-DF2 missed our pass mark (0.2 eV and 25%, with differences under 50% off and 85% right in sign). RPBE met it. Trends between faces are barely tested. No measured case had a halogen, a precursor or a large ligand, or was on Mo or a silicide.", "A random 162 steps were searched again on PET-MAD alone, about three times as hard and from another seed. In rev-vdW-DF2 its top was over 0.1 eV lower (about 14% of a typical barrier) in 24, and that much higher in 11. Only 10 of the lower ones were converged saddles that lead to the products, and those were at most 0.5 eV lower.", "As a test of the program alone, VASP made r²SCAN+rVV10 single points on the same structures for 1099 steps of smaller fragments without spin. Its barriers differed from our DFT code's by a mean 0.004 eV (0.6% of their mean size), and by at most 0.03."], "outcome": "The top is a saddle that was converged on DFT's forces, with a negative curvature along its mode. DFT relaxations from its two sides gave the structures before and after it. Those could stop at 0.05 eV/Å, so either may be a shelf and no true minimum.", "top_above_the_reactants_eV": {"rev-vdW-DF2": 0.03, "r²SCAN+rVV10": 0.03, "optB88-vdW": 0.03, "RPBE": 0.02, "range": "0.01 eV, of values near zero (0.00 eV without RPBE)"}, "reaction_energy_eV": {"rev-vdW-DF2": -0.4, "r²SCAN+rVV10": -0.48, "optB88-vdW": -0.38, "RPBE": -0.42, "range": "0.10 eV, 24% of their mean size (0.10 eV without RPBE)", "signs": "agree"}, "rates": {"about": "By transition-state theory, at kT/h over the highest in free energy of the top and the two sides, with no tunnelling, diffusion or count of equivalent paths. Where two fragments meet, a constant is per site, and is to be multiplied by both coverages. The adsorbate's atoms vibrate harmonically on a rigid slab, with imaginary modes and those under 50 cm⁻¹ raised to that, which understates the entropy of what is loosely bound.", "°C": [200, 300, 400], "forward": "In every method its free energy only falls, so it's at the theory's ceiling of kT/h, about 1e13 per s.", "backward": {"rev-vdW-DF2_zero_point_change_to_the_top_eV": -0.03, "rev-vdW-DF2_prefactor_over_the_top_at_300_°C_per_s": "6.0e+12", "log10_rate_constant_per_s": {"rev-vdW-DF2": [8.2, 9.1, 9.7], "r²SCAN+rVV10": [7.3, 8.4, 9.1], "optB88-vdW": [8.5, 9.3, 9.9], "RPBE": [8.0, 8.9, 9.5], "range": [1.2, 0.9, 0.8], "range_without_RPBE": [1.2, 0.9, 0.8]}}}, "in_rev-vdW-DF2": {"apart": {"SiH2OH*": "Si to 3 W; H to 1 W (×2)", "H*": "H to 3 W", "SiHOH*": "Si to 4 W; H to 1 W"}, "along_the_path": {"before": {"eV_against_the_top_on_the_structures_mesh": -0.03, "parting_Si3–H4_Å": 1.8, "bonded": "Si to 3 W; H to 1 W (×2)"}, "top": {"eV_against_the_top_on_the_structures_mesh": 0.0, "parting_Si3–H4_Å": 2.19, "bonded": "Si to 3 W; H to 1 W (×2)"}, "after": {"eV_against_the_top_on_the_structures_mesh": -0.42, "parting_Si3–H4_Å": 3.35, "bonded": "Si to 4 W; H to 2 W; H to 1 W"}}, "at_the_top": {"bonds_to_the_slab_Å": {"Si3–W(s)": [2.49, 2.51, 2.58], "H4–W(s)": [1.78], "H5–W(s)": [1.84]}, "own_bonds_Å": {"O1–H2": 0.97, "O1–Si3": 1.65, "Si3–H5": 1.72}, "bader_charge_e": -0.56, "bader_charges_e": {"O1": -1.38, "H2": 0.58, "Si3": 1.11, "H4": -0.35, "H5": -0.53}, "work_function_eV": {"clean": 5.02, "with_it": 4.85}, "d_band_centre_of_the_bonded_atoms_when_clean_eV": 0.0, "largest_move_of_a_slab_atom_Å": 0.11, "wavenumbers_cm-1": "382i 97 127 205 229 253 294 355 428 797 890 1091 1586 1699 3715", "structure_Å": "O1 0.00 0.00 3.52; H2 0.40 0.79 3.93; Si3 -0.10 0.02 1.88; H4 -2.00 1.11 1.86; H5 -0.72 -1.58 1.88; W(s) -1.65 1.09 0.11; W(s) -0.74 -1.57 0.04; W(s) 1.15 1.10 0.01"}}, "run_times": ["a search for a fragment's poses with the learned potential PET-MAD (69 atoms): 250 s on 16 vCPUs (Intel Xeon).", "a search for a step's saddles with the learned potential PET-MAD (69 atoms): 431 s on 16 vCPUs (Intel Xeon).", "rev-vdW-DF2 search for a saddle and its ends in our DFT code, with the learned potential PET-MAD choosing the steps (69 atoms): 1,081 s on 16 vCPUs (AMD EPYC).", "rev-vdW-DF2 relaxation of a slab in our DFT code (64 atoms): 78 s on 16 vCPUs (Intel Xeon).", "rev-vdW-DF2 single point on a slab in our DFT code, with a search for lower electronic states, 3 runs (64 to 69 atoms): 122 to 531 s each on 16 vCPUs (AMD EPYC, Intel Xeon).", "r²SCAN+rVV10 single point on a slab in our DFT code, with a search for lower electronic states, 2 runs (64 to 69 atoms): 151 to 224 s each on 16 vCPUs (AMD EPYC).", "optB88-vdW single point on a slab in our DFT code, with a search for lower electronic states, 2 runs (64 to 69 atoms): 45 to 60 s each on 16 vCPUs (AMD EPYC).", "RPBE single point on a slab in our DFT code, with a search for lower electronic states, 2 runs (64 to 69 atoms): 29 to 59 s each on 16 vCPUs (AMD EPYC).", "searches for saddles and their ends with a learned potential, and not DFT (69 atoms): 33 s on one shared H100.", "rev-vdW-DF2 force constants of an adsorbate by finite differences in our DFT code (69 atoms): 1,550 s on 16 vCPUs (Intel Xeon)."]}